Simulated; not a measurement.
{"formula": "TaW7", "space_group": "Im-3m", "property": "optical response and colour of a metal", "method": {"name": "r²SCAN", "program": "dft", "known_error": "In our tests on 21 metals, its reflectance near 633 nm missed the measured one by 4 percentage points in the median, but by 19 to 28 in copper, TiN and AuAl₂, and in an earlier test by 38 in VN."}, "notes": ["The spectrum is that of independent particles, without local fields or spin–orbit coupling. The free electrons' damping isn't calculated, but taken as 0.1 eV. The transitions between bands are smeared by 0.1 eV, and their lifetimes, which would smooth peaks and dips, are left out.", "A reflectance is a flat surface's at normal incidence, and the colour is that of its mirror reflection in daylight. They and ε are means over polarisations. The film is free-standing and has that mean ε, and the sunlight is AM1.5G. The sphere is far smaller than the wavelength, and a value for a range is a mean over photon energy.", "The lowest plasmon is taken as the first energy at which ε₁ rises through zero with an ε₂ under 2, or under 5 if that zero is sharp."], "values": {"unscreened_plasma_energy_of_free_electrons_eV": 6.96, "lowest_plasmon_eV": null, "interband_onset_eV": null, "reflectance_percent": {"450 nm": 53, "550 nm": 54, "633 nm": 58, "650 nm": 58}, "permittivity_at_633_nm": {"ε1": -0.28, "ε2": 25}, "interband_ε2": {"0.5 eV": 29, "0.75 eV": 23, "1 eV": 24, "1.25 eV": 30, "1.5 eV": 31, "2 eV": 24, "3 eV": 20, "5 eV": 20}, "plasmonic_quality_−ε1/ε2_at_633_nm": 0.01, "colour_CIELAB": {"L*": 79, "a*": 2, "b*": 2, "C*": 3}, "sunlight_absorbed_by_an_opaque_piece_percent": 38, "daylight_through_a_10_nm_film_percent": 19, "absorption_of_a_small_sphere_in_water_um2_per_um3": {"400 to 700 nm": 11, "700 to 1350 nm": 4.6}, "mean_interband_ε2_from_800_to_2500_nm": 27}, "structure": {"cell": {"a": 6.361}, "sites": [["Ta", "2a", 0, 0, 0], ["W", "6b", 0, 0.5, 0.5], ["W", "8c", 0.25, 0.25, 0.25]], "relaxed_in": "r²SCAN", "starting_structure": "an ordered model of a disordered alloy, made by putting other elements into a structure from the Materials Project or the Crystallography Open Database and relaxing it with the learned potential PET-OMat"}, "ground_state": {"method": "r²SCAN", "program": "dft", "energy_above_hull_meV_per_atom": 2, "magnetic_order": "none"}, "notes_on_the_results": {"notes": ["The mean ε₁ first rises through zero at 2.02 eV, but with an ε₂ of 24 that is too damped to count as a plasmon. The mean ε has no plasmon up to 24 eV.", "Up to 8 eV, the mean ε₂ of the transitions between bands has local peaks of 31 at 1.4 eV and 24 at 5.5 eV. It is already over 1 at 0.3 eV, the lowest energy that is looked at, so no onset is given.", "The absorption of a small sphere of it in water has no strong, clear peak between 0.5 and 5 eV, but rises to 23 μm² per μm³ by 5 eV. The sphere's plasmon needs ε₁ near −3.5 and a small ε₂."]}, "run_times": {"this_property": ["r²SCAN single point with independent-particle optics (8 atoms, 8×8×8 k-mesh, 80 empty bands): 2.6 min on 4 vCPUs (AMD EPYC)."]}}